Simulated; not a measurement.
{"fragment": "EtCp", "formula": "C7H9", "abbreviations": {"EtCp": "ethylcyclopentadienyl, C7H9"}, "face": "Ir(211)", "about": "Part of a network of reactions for the thermal atomic layer deposition of Ir on itself. The slab was cut from the crystal at rev-vdW-DF2's lattice (a = 3.859 Å), and is 8.5 Å thick, with its lowest 50% of atoms held. It has (111) terraces three atoms wide, between (100) steps. In rev-vdW-DF2's tests of this slab with Cl, CO and an adatom, a finer k-mesh than the energies' moved an energy of adsorption by up to 0.008 eV (0.4%), a wider cell (where the site was the same) by 0.009 eV (0.5%), and more held layers by 0.02 eV (1.2%), where the percentages are of those energies' mean size.", "method": "Plane-wave PAW DFT. rev-vdW-DF2 made the structures and vibrations, from starts that learned potentials proposed, and r²SCAN+rVV10, optB88-vdW and RPBE are single points on those structures. optB88-vdW is close kin to rev-vdW-DF2, so their agreement shows little, and RPBE has no dispersion, so it binds large fragments too weakly. A star marks what is adsorbed. Each fragment is alone in its cell on a clean face, where a film that grows is crowded and rough. Energies are electronic, with no zero-point energy unless they say so. The slab is Ir72, with its lowest 36 atoms held, in a cell of 1.09 nm² by 25 Å, with a dipole correction. Its k-mesh is 2×2 shifted for structures and 3×3 shifted for energies, which are extrapolated from a Gaussian smearing of 0.2 eV. Each energy had a search for lower electronic states. rev-vdW-DF2's also tested for a magnet, and the other methods have spin only where it found one. Free molecules and solids were relaxed in rev-vdW-DF2 too, in cells and meshes of their own, and each method has one cutoff for them and the slab. Atoms count as bonded within 1.22 times the sum of their covalent radii plus 0.1 Å, and hollows of different stacking aren't told apart. Wavenumbers are with the slab held still, so by the reduced mass the stretch of a bond to one of its atoms is too low, by up to about half where that atom is much the lighter.", "search": "The learned potential PET-MAD relaxed 112 starts, which were made by docking it at random sites. It then tried 96 changes to the lowest. Another learned potential relaxed 144 more starts. DFT relaxed 5 of the proposed structures.", "known_errors": ["Against 9 binding energies of H, O and small molecules on Ru, Rh and Ir, derived from measurements, the mean absolute error was 0.33 eV (29% of the mean size) in rev-vdW-DF2, 0.49 (43%) in r²SCAN+rVV10, 0.33 (29%) in optB88-vdW and 0.29 (25%) in RPBE. In rev-vdW-DF2, all of them were too strong. RPBE's error is mostly that of NH₃ and two alkanes, which it binds too weakly or not at all. In rev-vdW-DF2, 7 differences between them of over 0.2 eV (0.61 on average) were 25% off, and 100% had the right sign. So rev-vdW-DF2 missed our pass mark (0.2 eV and 25%, with differences under 50% off and 85% right in sign). Trends between faces are barely tested. No measured case had a halogen, a precursor or a large ligand, or was on Mo or a compound.", "A random 75 early fragments were searched again, about three times as hard and from another seed. In rev-vdW-DF2 that found a state over 0.1 eV lower (3% of a mean formation energy) in 6 of them, by at most 0.8 eV. The larger ones among them had had about 50 to 65 starts on PET-MAD, where later ones have 112."], "first_starts_that_became_something_else_on_PET-MAD": {"cyclo[C(CH2CH3)CCHCHCH]* + H*": 5, "cyclo[C(CH2CH3)CHCCHCH]* + H*": 3}, "formation_energy_eV": {"reaction": "7 CH4(g) → (EtCp)* + 9.5 H2(g)", "rev-vdW-DF2": 4.07, "r²SCAN+rVV10": 4.58, "optB88-vdW": 4.16, "RPBE": 6.5, "range": "2.43 eV, 50% of their mean size (0.51 eV without RPBE)", "signs": "agree"}, "in_rev-vdW-DF2": {"bonded": "C to 1 Ir (×5)", "bonds_to_the_slab_Å": {"C8–Ir(s)": [2.23], "C9–Ir(s)": [2.21], "C11–Ir(s)": [2.16], "C13–Ir(s)": [2.19], "C15–Ir(s)": [2.16]}, "own_bonds_Å": {"C1–C5": 1.53, "C5–C8": 1.51, "C8–C9": 1.48, "C9–C11": 1.44, "C11–C13": 1.5, "C8–C15": 1.44, "C13–C15": 1.5}, "bader_charge_e": -0.12, "bader_charges_e": {"C1": 0.02, "C5": 0.07, "C8": -0.07, "C9": -0.1, "C11": -0.1, "C13": -0.09, "C15": -0.1}, "work_function_eV": {"clean": 5.53, "with_it": 4.61}, "d_band_centre_of_the_bonded_atoms_when_clean_eV": -2.03, "largest_move_of_a_slab_atom_Å": 0.12, "wavenumbers_cm-1": "55 85 109 141 169 211 264 325 398 410 427 572 610 636 744 761 796 815 840 882 906 912 944 958 1024 1034 1047 1135 1182 1233 1236 1270 1310 1318 1359 1387 1411 1437 1441 2881 2934 2946 2998 3010 3015 3075 3083 3094", "poses_and_their_eV_above_it_on_the_structures_mesh": [["C to 1 Ir (×5)", 0.0], ["C to 1 Ir (×4)", 0.06], ["C to 1 Ir (×5)", 0.15]], "structure_Å": "C1 0.00 0.00 2.69; H2 0.42 -0.04 1.67; H3 0.82 0.17 3.40; H4 -0.67 0.87 2.73; C5 -0.73 -1.30 3.01; H6 -0.04 -2.16 2.91; H7 -1.06 -1.28 4.07; C8 -1.96 -1.57 2.18; C9 -3.10 -0.63 2.15; H10 -3.08 0.33 2.67; C11 -4.30 -1.37 1.88; H12 -5.30 -1.09 2.23; C13 -3.95 -2.80 1.57; H14 -4.60 -3.59 1.95; C15 -2.48 -2.88 1.87; H16 -2.02 -3.80 2.23; Ir(s) -1.59 -2.13 0.05; Ir(s) -3.76 -0.35 0.06; Ir(s) -4.06 -2.94 -0.61"}, "run_times": ["a search for a fragment's poses with the learned potential PET-MAD (88 atoms): 563 s on 16 vCPUs (Intel Xeon).", "relaxations with a learned potential, and not DFT (88 atoms): 30 s on one shared H100.", "rev-vdW-DF2 relaxation of a slab, 6 runs (72 to 88 atoms): 37 to 285 s each on 16 vCPUs (AMD EPYC).", "rev-vdW-DF2 single point on a slab, with a search for lower electronic states, 3 runs (72 to 88 atoms): 23 to 412 s each on 16 vCPUs (AMD EPYC).", "r²SCAN+rVV10 single point on a slab, with a search for lower electronic states, 2 runs (72 to 88 atoms): 120 to 251 s each on 16 vCPUs (AMD EPYC, Intel Xeon).", "optB88-vdW single point on a slab, with a search for lower electronic states, 2 runs (72 to 88 atoms): 48 to 73 s each on 16 vCPUs (AMD EPYC).", "RPBE single point on a slab, with a search for lower electronic states, 2 runs (72 to 88 atoms): 37 to 74 s each on 16 vCPUs (AMD EPYC, Intel Xeon).", "rev-vdW-DF2 force constants of an adsorbate by finite differences in the DFT code, 3 runs (88 atoms): 552 to 1,124 s each on 16 vCPUs (AMD EPYC, Intel Xeon)."]}